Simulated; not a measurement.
{"formula": "Cr2FeGaN", "space_group": "P4/mmm", "property": "magnetic moments under pressure", "method": {"name": "r²SCAN, from cells of slightly less and more volume with the shape and atoms relaxed, at 0 K", "program": "dft", "known_error": "In our tests of r²SCAN on three strongly magnetic metals, the net moment's fall with pressure was within 12% of the measured one in two of them, but three times too small in YFe₂, and in 29 crystals whose d ln m/d ln V was 1 or more, another meta-GGA found no magnetic order in half, and typically differed by a factor of two in the rest."}, "notes": ["r²SCAN can give V, Cr or Mn moments that are too large, or that the real metal lacks, and may then make it far too soft. In one test, on ten metals in which a third or more of the atoms were of those elements and had at least 1 μB, three bulk moduli were 24 to 43% below the measured ones, and the rest within 18%.", "The remaining notes are on the crystal's structure and ground state.", "r²SCAN can give a metal moments that are too large, or that the real one lacks, and can choose the wrong order.", "r²SCAN's large moments on Cr made several metals' volumes over 5% too large in our tests."], "caution": "The crystal's structure or ground state is in some doubt; see the notes after the results.", "structure": {"cell": {"a": 3.986, "c": 3.802}, "sites": [["Cr", "2e", 0, 0.5, 0.5], ["Fe", "1a", 0, 0, 0], ["Ga", "1c", 0.5, 0.5, 0], ["N", "1b", 0, 0, 0.5]], "relaxed_in": "r²SCAN", "starting_structure": "a calculated one from the Alexandria database"}, "values": {"log_moment_slope_with_log_volume": 1.18, "hydrostatic_bulk_modulus_GPa": 127}, "ground_state": {"method": "r²SCAN", "program": "dft", "energy_above_hull_meV_per_atom": 186, "magnetic_order": "antiferromagnetic"}, "notes_on_the_results": {"notes": ["With 2% less and more volume (steps of 0.02 in ln V), and the shape and atoms relaxed, in the same magnetic order, the pressure changes by +2.66 and −2.44 GPa, which is a bulk modulus of 127 GPa. Each 1% of volume changes a by 0.37% and c by 0.26%.", "The integral of the spin density's size, which is 1.79 μB per atom, changes by −2.43% when squeezed and by +2.30% when stretched, so d ln m/d ln V is 1.18.", "The remaining notes are on the crystal's structure and ground state.", "In its magnetic order, a distortion strains the crystal by up to 2.2% and shifts atoms by up to 0.10 Å, which is averaged out in the structure that is given."]}, "run_times": {"this_property": ["r²SCAN relaxation in a fixed cell, 6 runs (10 atoms, 720 k-points, spin-polarised): from 19 s (3 steps) to 71 s (5 steps) on 16 vCPUs, summing to 3.9 min."]}}